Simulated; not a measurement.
{"material": "amorphous Zn₇₂Sn₁₈Hf₁₀ oxide", "family": "amorphous oxide semiconductors", "design": {"base": "Zn", "second": "Hf", "second_percent": 10, "third": "Sn", "third_percent": 18, "fourth": null, "fourth_percent": 0}, "nominal_atomic_percent": {"Hf": 4.39, "O": 56.14, "Sn": 7.89, "Zn": 31.58}, "method": "One cell of this glass, which learned potentials quenched from the melt and DFT then relaxed. One cell's values scatter about the glass's. Springs kept the hot anions from pairing. So fast a quench leaves more disorder than a real glass has, and the composition may really crystallise or unmix. VASP then calculated the cells in r²SCAN+rVV10 at one k-point, without spin. A cell counts as relaxed if no force is over 0.15 eV/Å. A learned potential proposes how the ions follow a strain or a field, and directions in which it slides are pinned. That can leave one cell's modulus a fifth too high. The moduli are Voigt's averages, an upper bound. Neighbours are counted within 1.32 times the cation's usual distance to its three nearest anions, and their means are over the cations. The mean bond length averages each kind of bond's median. The formation energy is from the elements' crystals and molecules, whose runs had their own cutoff and k-meshes, with no correction. The electrons' responses are plain r²SCAN's. ε∞ is from our DFT code, by perturbation theory on a 3×3×3 mesh, with the cells as VASP had relaxed them. The ions' part of κ is VASP's, with Born charges from a finite field at one k-point. The spectrum is VASP's, of independent electrons on a 3×3×3 mesh, with the empty bands raised by HSE06's shift. Tauc's line is fitted where α is 30,000 to 200,000 per cm, and no gap is given where it ends well below the cells' lowest transitions. The index is at 633 nm, from our DFT code's ε∞, with that spectrum's dispersion.", "check_against_measurements": {"summary": "Against measurements on dense films and bulk glasses of oxides and oxynitrides, this method's mean error, and its root-mean-square error in a change, were: density 1% low and 5% (45 cases); Young's modulus 18% low and 21% (29 cases); index 1% high and 3% (34 cases); dielectric constant κ 3% low and 37% (76 cases); Tauc gap 13% low and 23% (31 cases, and 1 with no value). Over amorphous materials of all sorts, they were 1% high and 2% for 50 bond lengths, and 1% high and 13% for 53 coordination numbers. No formation energy or thermal conductivity was compared. Those cases had ε∞ from VASP's finite field at one k-point, so the index and κ with our DFT code's ε∞ haven't been compared with measurements.", "properties": {"density": {"bar": "met", "least_change_taken_as_resolved": "12%"}, "Young's modulus": {"bar": "missed, with an error in a change of 21% (23% among films), against a bar of 11% and 64% for predicting no change", "least_change_taken_as_resolved": "26%"}, "refractive index": {"bar": "missed, with an error in a change of 4.1% among films, against a bar of 3.5% and 19% for predicting no change", "least_change_taken_as_resolved": "7%"}, "dielectric constant κ": {"bar": "missed, with an error in a change of 37% (45% among films), against a bar of 15% and 90% for predicting no change", "least_change_taken_as_resolved": "57%"}, "mean bond length": {"bar": "missed, with an error in a change of 2.7% among films, against a bar of 2% and 22% for predicting no change", "least_change_taken_as_resolved": "4%"}, "mean coordination number": {"bar": "missed, with an error in a change of 13% (15% among films), against a bar of 10% and 69% for predicting no change", "least_change_taken_as_resolved": "17%"}}}, "atoms_in_the_cell": {"Hf": 4, "O": 55, "Sn": 8, "Zn": 31}, "density_g_per_cm3": 6.405, "youngs_modulus_gpa": 102.37, "mean_coordination": 4.767, "mean_bond_length_angstrom": 2.032, "formation_energy_ev_per_atom": -1.858, "static_dielectric_constant": 14.619, "refractive_index": 2.112, "bulk_modulus_gpa": 91.26, "shear_modulus_gpa": 38.982, "electronic_dielectric_constant": 4.256, "hse06_gap_between_levels_at_gamma_ev": 2.701, "failures": [], "structure_from_the_learned_potential": {"cubic_cell_side_angstrom": 10.606, "positions_angstrom": {"Hf": [[0.439, 5.914, 7.533], [8.49, 10.351, 1.595], [0.502, 7.972, 10.166], [5.802, 0.134, 10.109]], "O": [[10.062, 6.184, 3.763], [4.58, 9.597, 0.677], [7.848, 6.335, 0.984], [6.896, 0.928, 1.149], [4.771, 4.744, 5.943], [1.508, 5.39, 9.225], [4.886, 1.106, 3.333], [6.432, 7.092, 6.242], [9.442, 5.087, 6.638], [10.521, 2.097, 5.025], [6.82, 1.645, 9.077], [4.229, 4.424, 8.812], [5.291, 3.982, 2.673], [6.964, 4.007, 0.032], [2.189, 1.402, 2.171], [9.782, 9.401, 8.987], [5.463, 8.445, 3.052], [4.889, 6.445, 0.831], [9.725, 6.647, 9.103], [9.833, 7.579, 6.528], [7.137, 6.156, 3.75], [7.225, 9.226, 0.3], [9.54, 1.025, 0.283], [1.422, 2.561, 9.955], [6.245, 1.545, 6.253], [0.577, 9.431, 5.13], [9.606, 4.024, 9.86], [4.225, 10.28, 8.656], [7.123, 6.81, 8.775], [9.77, 8.649, 0.964], [3.689, 6.294, 3.62], [6.817, 9.741, 8.322], [1.18, 0.372, 7.665], [2.681, 4.398, 0.859], [2.751, 8.9, 2.833], [8.45, 8.596, 3.155], [1.262, 7.993, 8.146], [4.701, 1.893, 0.101], [7.912, 3.475, 5.004], [9.165, 1.943, 7.907], [3.777, 8.949, 6.074], [4.286, 7.158, 8.316], [10.522, 3.567, 1.962], [2.42, 3.69, 4.034], [6.527, 9.639, 5.459], [1.435, 3.948, 6.966], [10.44, 0.062, 2.601], [0.243, 6.322, 0.971], [6.884, 4.36, 7.864], [1.396, 9.917, 10.554], [9.017, 10.377, 6.275], [2.483, 7.56, 0.063], [8.106, 0.61, 3.497], [1.76, 6.447, 5.975], [2.986, 1.511, 5.82]], "Sn": [[9.819, 0.255, 4.483], [0.007, 9.382, 7.162], [7.621, 0.741, 7.404], [5.47, 5.746, 7.645], [0.708, 4.45, 0.298], [6.901, 8.069, 4.362], [8.16, 5.389, 9.762], [9.318, 7.045, 2.11]], "Zn": [[9.196, 3.164, 6.45], [3.143, 1.788, 3.956], [6.407, 0.737, 4.486], [0.581, 3.395, 3.71], [5.711, 2.246, 1.899], [3.368, 4.59, 2.603], [3.343, 0.14, 7.017], [3.515, 5.965, 10.01], [6.232, 5.159, 1.456], [3.631, 8.097, 4.388], [0.379, 7.473, 4.866], [2.77, 4.715, 5.63], [0.253, 1.731, 1.569], [4.388, 10.064, 2.544], [8.64, 5.118, 4.553], [5.4, 5.349, 4.166], [8.086, 8.517, 9.285], [2.865, 7.65, 7.137], [0.45, 0.732, 9.5], [6.344, 3.433, 6.119], [1.591, 10.073, 1.903], [1.269, 2.008, 6.504], [8.204, 6.664, 7.009], [2.436, 3.652, 8.608], [5.53, 8.908, 7.065], [2.942, 2.317, 0.618], [5.63, 3.208, 9.446], [3.162, 9.29, 9.926], [3.351, 7.295, 1.83], [5.929, 8.024, 1.079], [8.527, 2.37, 9.864]]}}, "structure_relaxed_by_dft": {"cubic_cell_side_angstrom": 10.582, "positions_angstrom": {"Hf": [[0.427, 5.89, 7.505], [8.486, 10.331, 1.6], [0.517, 7.949, 10.14], [5.802, 0.111, 10.084]], "O": [[10.084, 6.107, 3.741], [4.563, 9.57, 0.677], [7.835, 6.297, 1.0], [6.866, 0.9, 1.167], [4.753, 4.737, 5.926], [1.498, 5.409, 9.202], [4.852, 1.119, 3.343], [6.414, 7.072, 6.236], [9.385, 5.077, 6.62], [10.479, 2.112, 5.007], [6.831, 1.62, 9.072], [4.216, 4.419, 8.788], [5.272, 3.97, 2.68], [6.976, 3.963, 0.04], [2.201, 1.386, 2.157], [9.776, 9.403, 8.958], [5.476, 8.447, 3.038], [4.892, 6.417, 0.809], [9.671, 6.663, 9.07], [9.819, 7.554, 6.489], [7.143, 6.153, 3.753], [7.226, 9.194, 0.311], [9.513, 1.028, 0.292], [1.418, 2.548, 9.921], [6.219, 1.511, 6.267], [0.594, 9.411, 5.101], [9.606, 4.029, 9.785], [4.245, 10.254, 8.613], [7.077, 6.77, 8.769], [9.753, 8.627, 0.965], [3.703, 6.292, 3.609], [6.822, 9.696, 8.328], [1.203, 0.368, 7.62], [2.68, 4.387, 0.846], [2.735, 8.871, 2.838], [8.49, 8.567, 3.199], [1.247, 7.959, 8.123], [4.709, 1.886, 0.076], [7.853, 3.455, 4.995], [9.18, 1.913, 7.896], [3.745, 8.966, 6.062], [4.284, 7.162, 8.287], [10.469, 3.562, 1.929], [2.361, 3.705, 4.01], [6.502, 9.619, 5.474], [1.392, 3.955, 6.953], [10.425, 0.068, 2.591], [0.242, 6.306, 0.955], [6.848, 4.314, 7.859], [1.391, 9.897, 10.515], [9.002, 10.338, 6.255], [2.484, 7.549, 0.067], [8.082, 0.601, 3.495], [1.755, 6.433, 5.959], [3.017, 1.622, 5.845]], "Sn": [[9.801, 0.258, 4.471], [0.024, 9.354, 7.128], [7.622, 0.716, 7.401], [5.46, 5.736, 7.626], [0.711, 4.436, 0.283], [6.898, 8.066, 4.368], [8.145, 5.372, 9.749], [9.309, 7.016, 2.117]], "Zn": [[9.138, 3.148, 6.449], [3.109, 1.811, 3.954], [6.374, 0.738, 4.478], [0.505, 3.473, 3.706], [5.709, 2.242, 1.901], [3.341, 4.594, 2.6], [3.344, 0.191, 6.993], [3.497, 5.941, 9.991], [6.218, 5.126, 1.45], [3.603, 8.089, 4.395], [0.392, 7.449, 4.825], [2.759, 4.69, 5.617], [0.285, 1.728, 1.563], [4.367, 10.061, 2.536], [8.617, 5.101, 4.568], [5.409, 5.338, 4.157], [8.098, 8.473, 9.285], [2.856, 7.64, 7.118], [0.412, 0.729, 9.449], [6.278, 3.393, 6.115], [1.581, 10.028, 1.888], [1.242, 2.014, 6.489], [8.186, 6.681, 7.01], [2.434, 3.641, 8.572], [5.485, 8.898, 7.087], [2.956, 2.302, 0.6], [5.63, 3.192, 9.397], [3.162, 9.283, 9.889], [3.362, 7.285, 1.824], [5.925, 7.996, 1.086], [8.509, 2.382, 9.863]]}}, "run_times": ["r²SCAN response to a field in our DFT code, 4 runs (98 atoms): 30 to 44 s each on one H100."]}